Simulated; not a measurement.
{"formula": "DyCo(CN)6·4H2O", "space_group": "Cmcm", "property": "band gap under pressure", "method": {"name": "r²SCAN+rVV10, from cells of slightly less and more volume with the shape and atoms relaxed, at 0 K", "program": "our DFT code", "known_error": "In our tests of r²SCAN on nine mostly stiff crystals without moments, the gap's dE/d ln V was on average 1.0 eV from the measured one and its dE/dP 7 meV per GPa, though a soft crystal's error per GPa can be many times that; none of those tests used our PAW files with 4f in the core."}, "notes": ["With 4f held in the core, the band edges are those of the other electrons, and the real crystal may have a 4f level between them.", "The remaining notes are on the crystal's structure and ground state.", "Dy is calculated as trivalent, with its 4f electrons held in the core, so their moment and levels are left out. Its PAW file is pslibrary's, regenerated with an added f projector that was set by agreement with VASP.", "The gap in r²SCAN+rVV10 is usually too narrow, but the 4f levels that are left out, above all Pr's and Tb's, can really lie inside a wide gap, and make the real one narrower still.", "r²SCAN puts the magnetic metals Cr, Fe and Co too low in energy beside many of their compounds, so this crystal's energy above the hull may be too high."], "values": {"gap_slope_with_pressure_meV_per_GPa": 57.2, "gap_slope_with_log_volume_eV": -2.48, "least_direct_gap_slope_with_log_volume_eV": -2.87, "hydrostatic_bulk_modulus_GPa": 43.4}, "structure": {"cell": {"a": 7.26, "b": 12.423, "c": 13.37}, "sites": [["Dy", "4c", 0, 0.3237, 0.25], ["Co", "4a", 0, 0, 0], ["C", "8f", 0, 0.1366, 0.0564], ["C", "16h", 0.1827, 0.0443, 0.5887], ["O", "8f", 0, 0.345, 0.6014], ["O", "8g", 0.2456, 0.7114, 0.25], ["N", "8f", 0, 0.222, 0.0917], ["N", "16h", 0.2009, 0.4263, 0.1414], ["H", "8f", 0, 0.3143, 0.5344], ["H", "8f", 0, 0.4224, 0.5934], ["H", "16h", 0.1716, 0.306, 0.691]], "relaxed_in": "r²SCAN+rVV10", "starting_structure": "a measured one from the Crystallography Open Database"}, "ground_state": {"method": "r²SCAN+rVV10", "program": "our DFT code", "energy_above_hull_meV_per_atom": 204, "band_gap_eV": 4.82, "magnetic_order_without_4f_moments": "none"}, "notes_on_the_results": {"notes": ["With 2% less and more volume (steps of 0.02 in ln V), and the shape and atoms relaxed, the pressure changes by +0.91 and −0.83 GPa, which is a bulk modulus of 43.4 GPa. Each 1% of volume changes a by 0.30%, b by 0.53% and c by 0.17%.", "The r²SCAN+rVV10 gap changes by +50 meV when squeezed and by −50 meV when stretched, so dE/d ln V is −2.48 eV and dE/dP is 57.2 meV per GPa.", "The least direct gap changes by +57 meV when squeezed and by −58 meV when stretched, so its dE/d ln V is −2.87 eV and its dE/dP is 66.3 meV per GPa."]}, "run_times": {"this_property": ["Our DFT code, r²SCAN+rVV10 relaxation in a fixed cell, 6 runs (52 atoms, 60 k-points): from 23 s (1 step) to 42 s (5 steps) on 16 vCPUs (AMD EPYC), summing to 3.2 min.", "Our DFT code, r²SCAN+rVV10 single point with band energies, 3 runs (52 atoms, 16 k-points, bands at 14 k-points): 11 to 14 s each on 16 vCPUs (AMD EPYC), summing to 38 s.", "Together these used 61 vCPU-minutes."]}}